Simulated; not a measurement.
{"formula": "MoCrAl", "space_group": "I4mm", "property": "altermagnetism and spin splitting", "method": {"name": "r²SCAN", "program": "dft", "known_error": "Its classing of a given order agreed with a second analysis for all 137 antiferromagnets in our tests, so it is as sure as the calculated order and structure."}, "notes": ["The remaining notes are on the crystal's structure and ground state.", "r²SCAN puts the magnetic metals Cr, Fe and Co too low in energy beside many of their compounds, so one that has been made can seem unstable, most of all where that element is among its competing phases.", "r²SCAN can give a metal moments that are too large, or that the real one lacks, and can choose the wrong order."], "values": {"is_altermagnet": false, "largest_spin_moment_within_a_sphere_μB": 1.79}, "structure": {"cell": {"a": 3.114, "c": 8.843}, "sites": [["Mo", "2a", 0, 0, 0], ["Cr", "2a", 0, 0, 0.3541], ["Al", "2a", 0, 0, 0.6799]], "relaxed_in": "r²SCAN", "starting_structure": "a calculated one from the Alexandria database"}, "ground_state": {"method": "r²SCAN", "program": "dft", "energy_above_hull_meV_per_atom": 135, "magnetic_order": "antiferromagnetic"}, "notes_on_the_results": {"notes": ["In the calculated order, spins are parallel out to 4.40 Å, and opposed in all of the Cr–Cr pairs at 4.94 Å and in none at 6.23 Å. The real crystal's pattern can be another.", "It isn't an altermagnet, since a translation takes one spin's atoms to the other's, which makes the two spins' bands the same at every k-point. None of the orders that were searched is one."]}}